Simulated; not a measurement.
{"formula": "W4Co2C", "space_group": "Fd-3m", "property": "orbital make-up of the electronic states", "method": {"name": "r²SCAN, with Löwdin's projections of the states", "program": "our DFT code", "known_error": "In our tests on 61 crystals, our DFT code and VASP agreed within 0.05 eV on a centre and 1 point on a share nine times in ten, but another choice of orbitals often changes a share by 10 to 60% of itself, and typically moves a centre by 0.1 eV, or by 0.3 for an early metal's d and 0.7 for a metal's p."}, "notes": ["Our DFT code projects the states on free atoms' orbitals, made orthogonal by Löwdin's method, and our own script averages over energy, so counts and shares are approximate.", "A shell's centre is the mean energy of the middle 80% of its filled states, over all its element's atoms, and its marks are the means around their 10% and 90% points. Its count includes its share of the bonds, so a formally empty shell has one too.", "Energies are from the Fermi level, and states are counted down to −12 eV, or −17 for W 5d and C 2p. A shell may have gaps between its marks, so its centre is a mean and needn't be a level. Weight in a distant band can pull a mark far out, and the centre too.", "Densities of states are of both spins, and are converged to about 5%, except beside narrow peaks and in dips. Those at the Fermi level are averaged over about 0.1 eV, so beside a steep edge they take in its tail.", "The rest of the states lies in shells that aren't named, such as most elements' outer s, or in no orbital, as between the atoms. Most metals' empty p shells aren't projected on, so their neighbours' counts and shares take in part of that weight.", "These states are calculated without spin–orbit coupling, which would split W 5d.", "The remaining notes are on the crystal's structure and ground state.", "r²SCAN puts the magnetic metals Cr, Fe and Co too low in energy beside many of their compounds, so one that has been made can seem unstable, most of all where that element is among its competing phases.", "r²SCAN can give a metal moments that are too large, or that the real one lacks, and can choose the wrong order."], "values": {"filled_shells": {"W 5d": {"electrons_per_atom": 4.9, "centre_eV": -3.48, "lower_mark_eV": -6.5, "upper_mark_eV": -0.8}, "Co 3d": {"electrons_per_atom": 7.8, "centre_eV": -2.48, "lower_mark_eV": -4.5, "upper_mark_eV": -0.7}, "C 2p": {"electrons_per_atom": 3.3, "centre_eV": -5.89, "lower_mark_eV": -7.9, "upper_mark_eV": -3.1}}, "states_at_the_fermi_level_per_eV_per_atom": 0.42, "mean_states_per_eV_per_atom_in_ranges_from_the_fermi_level": {"−1.5 to 0 eV": 0.85, "−0.3 to 0 eV": 0.46, "0 to 0.3 eV": 0.6, "0 to 1.5 eV": 0.62}, "shares_at_the_fermi_level_percent": {"W 5d": 60, "Co 3d": 31, "C 2p": 3, "the rest": 7}, "states_at_the_fermi_level_per_eV_per_atom_of_its_element": {"W 5d": 0.44, "Co 3d": 0.45, "C 2p": 0.082}}, "structure": {"origin_choice": 2, "cell": {"a": 11.253}, "sites": [["W", "16c", 0, 0, 0], ["W", "48f", 0.4347, 0.125, 0.125], ["Co", "32e", 0.206, 0.206, 0.206], ["C", "16d", 0.5, 0.5, 0.5]], "relaxed_in": "r²SCAN", "starting_structure": "a calculated one from the Materials Project"}, "ground_state": {"method": "r²SCAN", "program": "our DFT code", "energy_above_hull_meV_per_atom": 50, "magnetic_order": "ferromagnetic"}, "notes_on_the_results": {"notes": ["Within 1.5 eV of the Fermi level the density of states, per eV and atom and averaged over about 0.1 eV, is highest (1.26) at −0.90 eV. Within 1.5 eV of the Fermi level it is lowest (0.38) at −0.10 eV."]}, "run_times": {"this_property": ["Our DFT code, r²SCAN single point with density of states (28 atoms, 6×6×6 k-mesh, 10×10×10 k-mesh for the density of states, spin-polarised): 2.1 min on 16 vCPUs (AMD EPYC)."]}}